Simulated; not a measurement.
{"formula": "K2MoO4", "space_group": "C2/m", "property": "Seebeck coefficient against doping and temperature", "of": {"carriers": "holes"}, "method": {"name": "Boltzmann equation at a constant relaxation time, on r²SCAN's bands with spin–orbit coupling", "program": "The DFT code and BoltzTraP2 26.3.1", "known_error": "In our only tests with gaps over 1 eV in r²SCAN, on three oxides and TiCoSb, whose gaps reach 2.2 eV, it fell short of all 14 measured coefficients, typically by a third."}, "notes": ["BoltzTraP2 interpolated the bands from 78 k-points that symmetry leaves distinct, and misses further points near the edges by about 1 meV.", "Each mass is that of one parabolic band with as many holes and the same conductivity or Seebeck coefficient.", "The values without an axis are for grains of all orientations side by side. In so low a symmetry the axes are the conductivity's principal ones, which are found anew at each doping and temperature.", "While one sign of carrier conducts, the coefficient depends on how the relaxation time changes with energy, and not on its length. The second set of values has scattering in proportion to the density of states, which in doped crystals missed measurements by more, nearly always falling short, and sometimes had the wrong sign.", "Doping only moves the Fermi level in the static crystal's bands, which is crude at 10²¹ per cm³. Phonon drag and polarons are left out, and whether the crystal can be so doped or so heated isn't calculated.", "The remaining notes are on the crystal's structure and ground state.", "In a wide-gap oxide of Ti, V, Nb, Ta, Mo or W, the gap in r²SCAN is typically 0 to 15% below the measured edge of absorption, by our tests."], "caution": "Some of these results are doubtful; see the notes after them.", "structure": {"cell": {"a": 12.344, "b": 6.052, "c": 7.513, "beta": 115.57}, "sites": [["K", "4i", 0.01, 0, 0.2352], ["K", "4i", 0.3443, 0, 0.2521], ["Mo", "4i", 0.3246, 0, 0.7751], ["O", "4i", 0.1682, 0, 0.6188], ["O", "4i", 0.4122, 0, 0.6405], ["O", "8j", 0.1422, 0.2616, 0.0746]], "relaxed_in": "r²SCAN", "starting_structure": "a measured one from the Crystallography Open Database"}, "values": {"net_doping_per_cm3": [1e+18, 1e+19, 1e+20, 1e+21], "seebeck_coefficient_microvolt_per_K": {"300 K": [649, 451, 257, 91], "600 K": [743, 545, 348, 160], "900 K": [804, 606, 408, 216]}, "seebeck_coefficient_with_scattering_by_density_of_states_microvolt_per_K": {"300 K": [583, 386, 194, 25], "600 K": [679, 481, 283, 93], "900 K": [739, 540, 342, 147]}, "seebeck_coefficient_by_axis_microvolt_per_K": {"best conducting": {"300 K": [650, 452, 259, 91], "600 K": [741, 543, 345, 156], "900 K": [796, 598, 400, 206]}, "second": {"300 K": [647, 449, 255, 82], "600 K": [732, 533, 336, 144], "900 K": [788, 590, 392, 198]}, "third": {"300 K": [648, 450, 257, 104], "600 K": [764, 566, 370, 189], "900 K": [836, 638, 440, 250]}}, "conductivity_over_relaxation_time_1e18_per_ohm_m_s": {"300 K": [0.0069, 0.069, 0.66, 4.8], "600 K": [0.0037, 0.037, 0.36, 2.9], "900 K": [0.0022, 0.022, 0.21, 1.9]}, "conductivity_over_relaxation_time_by_axis_1e18_per_ohm_m_s": {"best conducting": {"300 K": [0.0088, 0.088, 0.85, 6.3], "600 K": [0.0047, 0.047, 0.46, 3.7], "900 K": [0.0027, 0.027, 0.27, 2.3]}, "second": {"300 K": [0.0073, 0.072, 0.7, 5.0], "600 K": [0.0037, 0.037, 0.36, 2.8], "900 K": [0.002, 0.02, 0.2, 1.7]}, "third": {"300 K": [0.0045, 0.045, 0.43, 3.1], "600 K": [0.0026, 0.026, 0.26, 2.1], "900 K": [0.0018, 0.018, 0.17, 1.6]}}, "fermi_level_below_the_valence_band_top_eV": {"300 K": [-0.13, -0.07, -0.01, 0.08], "600 K": [-0.34, -0.22, -0.1, 0.03], "900 K": [-0.58, -0.4, -0.22, -0.04]}, "conductivity_mass_in_electron_masses": {"300 K": [4.1, 4.1, 4.2, 5.8], "600 K": [7.6, 7.7, 7.8, 9.8], "900 K": [13, 13, 13, 15]}, "seebeck_mass_in_electron_masses": {"300 K": [3.3, 3.3, 3.3, 3.2], "600 K": [3.5, 3.5, 3.5, 3.4], "900 K": [3.7, 3.7, 3.7, 3.7]}, "highest_power_factor_over_relaxation_time_1e10_W_per_m_K2_s": {"300 K": 5.5, "600 K": 7.6, "900 K": 8.8}, "doping_at_that_power_factor_per_cm3": {"300 K": 3e+20, "600 K": 7e+20, "900 K": 1e+21}, "seebeck_coefficient_at_that_power_factor_microvolt_per_K": {"300 K": 165, "600 K": 187, "900 K": 216}, "gap_of_these_bands_eV": 4.78}, "ground_state": {"method": "r²SCAN", "program": "dft", "energy_above_hull_meV_per_atom": 0, "magnetic_order": "none"}, "notes_on_the_results": {"notes": ["The bands have a gap of 4.78 eV, against a gap of 4.78 eV without spin–orbit coupling.", "Within 0.3 eV of their top, the valence bands have maxima at the zone-boundary point k = (1, 0, −0.5) (one valley), at a point near k = (0.5, 0, −0.6) (2 valleys, 0.19 eV lower) and at Γ (one valley, 0.27 eV lower). Here k is in the reciprocal axes of the conventional cell. Valleys with a barrier of under 15 meV between them count as one.", "The highest power factor is sought among the dopings of 10¹⁷ to 10²¹ per cm³ that give the coefficient the carriers' own sign, and leave the Fermi level within 0.5 eV of the gap. At 900 K it is still rising at one of those limits."]}, "run_times": {"this_property": ["r²SCAN+SOC single point with band energies, 2 runs (14 atoms, 36 k-points): 19 s (bands at 55 k-points) and 21 s (bands at 63 k-points) on 16 vCPUs (AMD EPYC).", "BoltzTraP2, band interpolation and Boltzmann transport (14 atoms, 17 bands, 78 irreducible k-points): 6 s on 4 vCPUs (AMD EPYC).", "BoltzTraP2, band interpolation and search for valleys (14 atoms, 17 bands, 78 irreducible k-points): 3 s on 4 vCPUs (AMD EPYC).", "Together these used 11 vCPU-minutes."]}}